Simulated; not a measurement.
{"material": "amorphous La₅₀Te₅₀ oxide", "family": "optical oxide films and glasses", "design": {"base": "Te", "second": "La", "second_percent": 50, "third": null, "third_percent": 0, "fourth": null, "fourth_percent": 0}, "nominal_atomic_percent": {"La": 18.18, "O": 63.64, "Te": 18.18}, "method": "The learned potential PET-MAD-S 1.6 cooled 6 melts of about 99 atoms (starting temperature 3300 to 3900 K) at 73 to 85 K/ps, with its pressure corrected to DFT's, to 45% of their starting temperature, and then to 300 K in a few ps. r²SCAN+rVV10 then relaxed each glass's atoms and volume at 0 K. Springs kept the hot anions from pairing. So fast a quench leaves more disorder than a real glass has, and the composition may really crystallise or unmix. VASP then calculated the cells in r²SCAN+rVV10 at one k-point, without spin. A cell counts as relaxed if no force is over 0.15 eV/Å. A learned potential proposes how the ions follow a strain or a field, and directions in which it slides are pinned. That can leave one cell's modulus a fifth too high. The moduli are Voigt's averages, an upper bound. Neighbours are counted within 1.32 times the cation's usual distance to its three nearest anions, and their means are over the cations. The mean bond length averages each kind of bond's median. The formation energy is from the elements' crystals and molecules, whose runs had their own cutoff and k-meshes, with no correction. The electrons' responses are plain r²SCAN's. The spectrum is of independent electrons on a finer mesh, with the empty bands raised by HSE06's shift. Tauc's line is fitted where α is 30,000 to 200,000 per cm, and no gap is given where it ends well below the cells' lowest transitions. The index is at 633 nm, from ε∞ in a finite field, with that spectrum's dispersion.", "check_against_measurements": {"summary": "Against measurements on dense films and bulk glasses of oxides and oxynitrides, this method's mean error, and its root-mean-square error in a change, were: density 1% low and 5% (45 cases); Young's modulus 18% low and 21% (29 cases); index 1% high and 3% (34 cases); dielectric constant κ 3% low and 37% (76 cases); Tauc gap 13% low and 23% (31 cases, and 1 with no value). Over amorphous materials of all sorts, they were 1% high and 2% for 50 bond lengths, and 1% high and 13% for 53 coordination numbers. No formation energy or thermal conductivity was compared.", "properties": {"density": {"bar": "met", "least_change_taken_as_resolved": "12%"}, "Young's modulus": {"bar": "missed, with an error in a change of 21% (23% among films), against a bar of 11% and 64% for predicting no change", "least_change_taken_as_resolved": "26%"}, "refractive index": {"bar": "missed, with an error in a change of 4.1% among films, against a bar of 3.5% and 19% for predicting no change", "least_change_taken_as_resolved": "7%"}, "dielectric constant κ": {"bar": "missed, with an error in a change of 37% (45% among films), against a bar of 15% and 90% for predicting no change", "least_change_taken_as_resolved": "57%"}, "Tauc gap": {"bar": "missed, with an error in a change of 23%, against a bar of 9% and 39% for predicting no change", "least_change_taken_as_resolved": "26%"}, "mean bond length": {"bar": "missed, with an error in a change of 2.7% among films, against a bar of 2% and 22% for predicting no change", "least_change_taken_as_resolved": "4%"}, "mean coordination number": {"bar": "missed, with an error in a change of 13% (15% among films), against a bar of 10% and 69% for predicting no change", "least_change_taken_as_resolved": "17%"}}}, "known_limit": "In the comparison with measurements, five of nine films with much La or Zr had a calculated κ of 1.6 to 1.8 times the measured one, though two of LaLuO₃ had a third too little. So a rise in κ that comes from adding either may not be real.", "density_g_per_cm3": {"mean": 5.677, "standard_error": 0.039, "cells": 6}, "youngs_modulus_gpa": {"mean": 50.382, "standard_error": 3.368, "cells": 5}, "refractive_index": {"mean": 2.029, "standard_error": 0.012, "cells": 4}, "static_dielectric_constant": {"mean": 17.558, "standard_error": 0.393, "cells": 4}, "tauc_gap_ev": {"mean": 3.778, "standard_error": 0.102, "cells": 4}, "mean_coordination": {"mean": 5.556, "standard_error": 0.039, "cells": 6}, "mean_bond_length_angstrom": {"mean": 2.326, "standard_error": 0.01, "cells": 6}, "formation_energy_ev_per_atom": {"mean": -2.409, "standard_error": 0.005, "cells": 6}, "reuss_lower_bound_on_youngs_modulus_gpa": 41.855, "neighbours": {"La": {"O": {"number": 7.593, "median_distance_angstrom": 2.525}}, "O": {"La": {"number": 2.169, "median_distance_angstrom": 2.525}, "Te": {"number": 1.005, "median_distance_angstrom": 1.897}}, "Te": {"O": {"number": 3.519, "median_distance_angstrom": 1.897}}}, "spectrum": {"note": "Near and below the gap it includes the defect states that so fast a quench leaves.", "photon_energy_ev": [2.8, 3.3, 3.8, 4.3, 4.8, 5.3, 5.8, 6.3, 6.8], "epsilon_2": [0.0, 0.0, 0.011, 0.319, 0.905, 1.775, 2.876, 3.7, 4.23]}, "notes_on_the_results": {"remarks": ["Cell 6 gave no elastic constants. They came out unstable, which this method's noise can cause.", "HSE06's highest filled and lowest empty levels at Γ, which may be a defect's, lie 4.16, 3.60, 3.91, 3.84 eV apart in the cells. It puts the six levels on each side of the gap 0.89 eV further apart, on average, than r²SCAN does.", "Tauc's line is fitted to the cells' mean r²SCAN spectrum of independent electrons, raised by that much, where α is 30,000 to 200,000 cm⁻¹. α first reaches 10,000 cm⁻¹ at 4.10 eV and 100,000 cm⁻¹ at 4.85 eV.", "The cells' own indices are 2.001, 2.040, 2.017, 2.057, and those cells' mean density is 5.668 g/cm³."]}, "run_times": ["melt and quench on the learned potential PET-MAD-S 1.6 (with VASP's single points, to correct its pressure), 6 runs (99 atoms): 5,788 to 17,051 s each on 4 vCPUs (AMD EPYC, Intel Xeon).", "r²SCAN+rVV10 relaxation in VASP, 6 runs (99 atoms): 1,016 to 18,327 s each on 16 vCPUs (AMD EPYC, Intel Xeon).", "r²SCAN response to a field in VASP, 4 runs (99 atoms): 2,262 to 4,006 s each on 16 vCPUs (AMD EPYC, Intel Xeon).", "r²SCAN+rVV10 force constants in VASP, 4 runs (99 atoms): 1,126 to 2,455 s each on 16 vCPUs (AMD EPYC, Intel Xeon).", "r²SCAN+rVV10 elastic constants in VASP, 5 runs (99 atoms): 1,776 to 4,546 s each on 16 vCPUs (AMD EPYC, Intel Xeon).", "HSE06 levels in VASP, 4 runs (99 atoms): 286 to 551 s each on 16 vCPUs (AMD EPYC, Intel Xeon).", "r²SCAN optical spectrum in VASP, 4 runs (99 atoms): 1,435 to 1,771 s each on 16 vCPUs (AMD EPYC).", "r²SCAN+rVV10 elastic constants in VASP, with no result: 2,282 s on 16 vCPUs (AMD EPYC)."]}